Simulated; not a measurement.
{"formula": "Cd(O2)Cl2", "space_group": "C2/m", "property": "magnetic ground state among collinear orders", "method": {"name": "r²SCAN+rVV10", "program": "dft", "known_error": "On insulators without a U in our tests, it told rightly whether a magnet has a net moment or is an antiferromagnet in 124 of 135, missed measured ordered moments by 0.4 μB on average, and gave an order to 9 of 22 that really have none. Its competing phases and elements may have used any of our builds. Put on one zero, their energies agreed within 0.13 meV per atom in nine of ten, but about one magnetic run in fifty ended in another state."}, "notes": ["The moments are spins alone, and a site's is that within a sphere whose radius is about 0.4 of its atom's shortest bond.", "Where the moments lie on non-metals, the gap in r²SCAN+rVV10 can be far narrower than a hybrid functional's."], "caution": "Some of these results are doubtful; see the notes after them.", "values": {"magnetic_order": "antiferromagnetic", "kind_of_order_is_decided_in_this_method": true, "net_moment_μB_per_formula_unit": 0.0, "site_moments_μB": {"O": [0.57, -0.57]}, "list_of_orders": [{"order": "the ground state's order (spins opposed in all of the O–O pairs at 2.92 Å, none at 5.53 Å and all at 8.06 Å)", "energy_meV_per_magnetic_atom": -5.5}, {"order": "spins opposed in all of the O–O pairs at 2.92 Å, none at 5.53 Å and none at 8.06 Å", "energy_meV_per_magnetic_atom": -5.5}, {"order": "spins opposed in half of the O–O pairs at 2.92 Å, all at 5.53 Å and none at 8.06 Å", "energy_meV_per_magnetic_atom": -3.5}, {"order": "spins opposed in half of the O–O pairs at 2.92 Å, all at 5.53 Å and all at 8.06 Å", "energy_meV_per_magnetic_atom": -3.5}, {"order": "parallel spins", "energy_meV_per_magnetic_atom": 0}]}, "structure": {"cell": {"a": 6.645, "b": 3.824, "c": 8.503, "beta": 97.4}, "sites": [["Cd", "2a", 0, 0, 0], ["Cl", "4i", 0.3612, 0, 0.1705], ["O", "4i", 0.0801, 0, 0.4737]], "relaxed_in": "r²SCAN+rVV10", "starting_structure": "a calculated one from the Alexandria database"}, "ground_state": {"method": "r²SCAN+rVV10", "program": "dft", "energy_above_hull_meV_per_atom": 6}, "notes_on_the_results": {"notes": ["By their coarse meshes of k-points, the list's energies can be several meV off.", "Spins are parallel out to 1.21 Å, and opposed in all of the O–O pairs at 2.95 Å and in 2/3 at 3.83 Å.", "This is the lowest state found from 13 collinear starts. The list's distances and energies, per O, are from rougher runs with fewer k-points, on the structure relaxed from parallel spins. With the two compared states relaxed and with the full k-points, this state lies 6.3 meV per O below parallel spins. The list leaves out further states, from −3.4 up."]}}